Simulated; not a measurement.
{"formula": "YScAl2", "space_group": "Fm-3m", "property": "plasma frequency and Fermi velocity", "method": {"name": "r²SCAN", "program": "The DFT code and BoltzTraP2 26.3.1", "known_error": "In our tests on 28 metals, its plasma frequencies missed the measured ones by 13% in the median and were mostly too high, most of all in the magnets Fe and FeSn, at 1.7 and 2.6 times the measured."}, "notes": ["BoltzTraP2 interpolated the bands from 3654 irreducible k-points. The sums over the Fermi surface are at 300 K, without spin–orbit coupling. The plasma frequency is Drude's, unscreened. All electrons are taken to have one mean free path λ, which isn't calculated. Correlations that make electrons heavier are left out."], "caution": "The crystal's structure or ground state is in some doubt; see the notes after the results.", "values": {"plasma_frequency_eV": 3.21, "rms_fermi_velocity_1e5_m_per_s": 5.07, "resistivity_times_mean_free_path_1e-16_ohm_m2": 26.8}, "structure": {"cell": {"a": 6.979}, "sites": [["Y", "4a", 0, 0, 0], ["Sc", "4b", 0.5, 0.5, 0.5], ["Al", "8c", 0.25, 0.25, 0.25]], "relaxed_in": "r²SCAN", "starting_structure": "a calculated one from the Alexandria database"}, "ground_state": {"method": "r²SCAN", "program": "dft", "energy_above_hull_meV_per_atom": 53, "magnetic_order": "none"}, "notes_on_the_results": {"notes": ["On their own k-mesh, these sums have 0.33 states per eV and atom at the Fermi level.", "The remaining notes are on the crystal's structure and ground state.", "Another structure of this formula, one from Alexandria in space group P4/mmm, lies 17 meV per atom below the crystal."]}, "run_times": {"this_property": ["r²SCAN single point with band energies, 9 runs (4 atoms, 8×8×8 k-mesh): from 6 s (bands at 45 k-points) to 15 s (bands at 320 k-points) on 4 vCPUs (Intel Xeon), summing to 1.7 min.", "r²SCAN single point with band energies, 2 runs (4 atoms, 8×8×8 k-mesh): 10 s (bands at 3,654 k-points) and 16 s (bands at 1,330 k-points) on 16 vCPUs (Intel Xeon).", "BoltzTraP2, band interpolation and Boltzmann transport, 5 runs (4 atoms, 3 bands): from 7 s (45 irreducible k-points) to 23 s (1,330 irreducible k-points) on 4 vCPUs (Intel Xeon), summing to 54 s.", "BoltzTraP2, band interpolation and Boltzmann transport (4 atoms, 3 bands, 3,654 irreducible k-points): 2.7 min on 32 vCPUs (AMD EPYC).", "Together these used 1.7 vCPU-hours."]}}